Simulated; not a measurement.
{"formula": "AgInNpS4", "space_group": "Imma", "property": "effective masses", "method": {"name": "r²SCAN without spin–orbit coupling or phonons, as the bare bands' conductivity masses, averaged over each edge's carriers at 300 K", "program": "The DFT code and BoltzTraP2 26.3.1", "known_error": "We have no test on magnets or on bands as narrow as its electrons', whose masses depend strongly on the functional, and whose real carriers often hop as small polarons."}, "notes": ["A carrier's mass is the harmonic mean over directions.", "The distance to the next band is the least at one k-point, among the states within 0.1 eV of the edge.", "The masses are averaged over magnetic domains.", "The moments are held in their order, which a real crystal may have lost at 300 K. Another order, even of nearly the same energy, can halve or double a heavy mass.", "Values are capped at 50 mₑ. A heavier mass is only rough, and the interpolation's noise can make it far too light.", "In reality an actinide's 5f bands are much changed by spin–orbit coupling and by correlation, which are left out, so the figures for any edge that is made of them are only a rough guide.", "The remaining notes are on the crystal's structure and ground state.", "A partly filled 5f shell has several states in r²SCAN, and a calculation can end in one that is up to 0.1 eV per atom above the lowest, with another gap and another ranking of the magnetic orders.", "The ground state's moments on neptunium are the spins alone, without the orbital moments that spin–orbit coupling brings. The real moments on neptunium, and their order, may be quite different, or they may vanish.", "r²SCAN puts the filled 5f levels of neptunium too high and the empty ones too low, so the real gap may be much wider than r²SCAN's.", "r²SCAN can choose the wrong magnetic order, or give one to a crystal that really has none."], "caution": "Some of these results are doubtful; see the notes after them.", "structure": {"cell": {"a": 7.65, "b": 8.055, "c": 11.017}, "sites": [["Ag", "4e", 0, 0.25, 0.6397], ["In", "4c", 0.25, 0.25, 0.25], ["Np", "4a", 0, 0, 0], ["S", "8h", 0, 0.0269, 0.2469], ["S", "8i", 0.2357, 0.25, 0.0039]], "relaxed_in": "r²SCAN", "starting_structure": "a calculated one from the Alexandria database"}, "values": {"electron_mass_mₑ": 13, "electron_masses_by_direction_mₑ": {"along b": 4.9, "along c": "over 50", "along a": "over 50"}, "electron_density_of_states_mass_mₑ": 13, "effective_density_of_conduction_states_at_300_K_per_cm3": 1.2e+21, "distance_to_the_next_conduction_band_of_its_spin_eV": 0.07, "hole_mass_mₑ": 1.5, "hole_masses_by_direction_mₑ": {"along b": 0.67, "along c": 3.1, "along a": 5.3}, "hole_density_of_states_mass_mₑ": 1.8, "effective_density_of_valence_states_at_300_K_per_cm3": 6.2e+19, "distance_to_the_next_valence_band_of_its_spin_eV": 0.05}, "ground_state": {"method": "r²SCAN", "program": "dft", "energy_above_hull_meV_per_atom": 37, "magnetic_order": "antiferromagnetic"}, "notes_on_the_results": {"notes": ["Electrons: 4.92 mₑ along b, 67 along c and 110 along a, with a harmonic mean of 13.2. Their density-of-states mass, with all bands and valleys, is 13.4 mₑ. At the edge's own wavevector, the next band of its spin lies 0.22 eV higher. Among the states within 0.1 eV of the edge, that vertical distance falls to about 0.07 eV.", "HSE06 puts a band edge in another valley, so the masses may differ from these.", "The gap of these bands, 1.01 eV, is well under HSE06's, 1.98, so their edges may be other states than the real ones, or have other shapes.", "The magnetic cell is twice as large as the crystal's primitive cell. That folds the bands, so the next band can be the same one, brought from another wavevector."]}, "run_times": {"this_property": ["r²SCAN single point with band energies, 8 runs (28 atoms, 64 k-points, spin-polarised): from 2.9 min (bands at 160 k-points) to 8.6 min (bands at 175 k-points) on 16 vCPUs, summing to 45 min.", "BoltzTraP2, band interpolation and Boltzmann transport (28 atoms, 24 bands, 435 irreducible k-points): 6 s on 4 vCPUs (AMD EPYC).", "Together these used 12 vCPU-hours."]}}